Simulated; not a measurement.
{"formula": "ZrO2", "space_group": "C2/m", "property": "electric field gradients and quadrupole couplings", "method": {"name": "r²SCAN", "program": "dft", "known_error": "In our tests on 74 crystals, 83 quadrupole couplings of various elements lay typically 10% from the measured ones, and within 25% four times in five, though small ones can be far off."}, "notes": ["The gradients are for atoms at rest. Vzz is the tensor's principal value of largest size. A coupling is the size of eQVzz/h, for the isotope's tabulated quadrupole moment Q (Stone, IAEA, INDC(NDS)-0833, 2021). A site's number counts its element's sites in the structure's order.", "The remaining notes are on the crystal's structure and ground state.", "The gap in r²SCAN is typically 20 to 30% too narrow, by our tests."], "structure": {"cell": {"a": 6.146, "b": 8.927, "c": 5.739, "beta": 121.58}, "sites": [["Zr", "2a", 0, 0, 0], ["Zr", "4h", 0, 0.1827, 0.5], ["O", "4i", 0.1734, 0, 0.7692], ["O", "8j", 0.2039, 0.1705, 0.2866]], "relaxed_in": "r²SCAN", "starting_structure": "a calculated one from the Alexandria database"}, "values": {"sites": {"Zr1": {"Vzz_1e21_V_per_m2": 12.4, "asymmetry": 0.8, "isotope": "91Zr", "quadrupole_coupling_size_MHz": 52.8, "highest_NQR_line_MHz": 14.4}, "Zr2": {"Vzz_1e21_V_per_m2": 6.51, "asymmetry": 0.1, "isotope": "91Zr", "quadrupole_coupling_size_MHz": 27.7, "highest_NQR_line_MHz": 8.29}, "O1": {"Vzz_1e21_V_per_m2": -1.53, "asymmetry": 0.4, "Vzz_axis": "at 17° to its shortest bond (to Zr)", "isotope": "17O", "quadrupole_coupling_size_MHz": 0.95, "highest_NQR_line_MHz": 0.277}, "O2": {"Vzz_1e21_V_per_m2": 0.7, "asymmetry": 0.52, "Vzz_axis": "at 77° to its shortest bond (to Zr)", "isotope": "17O", "quadrupole_coupling_size_MHz": 0.435, "highest_NQR_line_MHz": 0.124}}}, "ground_state": {"method": "r²SCAN", "program": "dft", "energy_above_hull_meV_per_atom": 128, "magnetic_order": "none"}, "notes_on_the_results": {"notes": ["By Löwdin's projections, O1's p orbital along the axis of Vzz holds 1.68 electrons, and the two across it 1.65 each on average; O2's p orbital along the axis of Vzz holds 1.66 electrons, and the two across it 1.67 each on average. These counts move charge from anions to cations, so they compare only between sites with like neighbours, and to about 0.03 electron. In our tests an imbalance of under 0.2 electron followed the gradient poorly.", "The remaining notes are on the crystal's structure and ground state.", "The crystal lies 128 meV per atom above another structure of this formula, a measured one (COD 2300296) in space group P2_1/c."]}, "run_times": {"this_property": ["r²SCAN single point with electric field gradients (9 atoms, 288 k-points): 13 s on 4 vCPUs (Intel Xeon).", "r²SCAN single point (9 atoms, 288 k-points): 13 s on 4 vCPUs (Intel Xeon).", "Together these used 1.7 vCPU-minutes."]}}